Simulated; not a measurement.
{"formula": "GdRh2", "space_group": "Fd-3m", "property": "magnetic moments under pressure", "method": {"name": "r²SCAN, from cells of slightly less and more volume with the shape and atoms relaxed, at 0 K", "program": "dft", "known_error": "In our tests of r²SCAN on three strongly magnetic metals, the net moment's fall with pressure was within 12% of the measured one in two of them, but three times too small in YFe₂, and in 29 crystals whose d ln m/d ln V was 1 or more, another meta-GGA found no magnetic order in half, and typically differed by a factor of two in the rest."}, "notes": ["The remaining notes are on the crystal's structure and ground state.", "r²SCAN can choose the wrong magnetic order in a metal."], "structure": {"origin_choice": 2, "cell": {"a": 7.523}, "sites": [["Gd", "8a", 0.125, 0.125, 0.125], ["Rh", "16d", 0.5, 0.5, 0.5]], "relaxed_in": "r²SCAN", "starting_structure": "a calculated one from the Materials Project"}, "values": {"log_moment_slope_with_log_volume": 0.14, "hydrostatic_bulk_modulus_GPa": 163}, "ground_state": {"method": "r²SCAN", "program": "dft", "energy_above_hull_meV_per_atom": 0, "magnetic_order": "ferromagnetic"}, "notes_on_the_results": {"notes": ["With 2% less and more volume (steps of 0.02 in ln V), and the shape and atoms relaxed, in the same magnetic order, the pressure changes by +3.40 and −3.10 GPa, which is a bulk modulus of 163 GPa.", "The integral of the spin density's size, which is 2.54 μB per atom, changes by −0.27% when squeezed and by +0.28% when stretched, so d ln m/d ln V is 0.14. The net moment changes by +0.002 and −0.002 μB per formula unit."]}, "run_times": {"this_property": ["r²SCAN relaxation in a fixed cell, 3 runs (6 atoms, 1,024 k-points, spin-polarised, 1 step): 8 to 9 s each on 16 vCPUs (AMD EPYC), summing to 26 s."]}}